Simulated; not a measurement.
{"formula": "Ba2CuNpS5", "space_group": "Cmc2_1", "property": "relaxed structure and formation energy", "method": {"name": "r²SCAN+rVV10", "program": "dft", "known_error": "On compounds of Pa to Cm in our tests, with or without rVV10, it missed over 50 measured formation enthalpies by 0.07 to 0.08 eV per atom and 147 volumes by 2.2% on average."}, "notes": ["A learned potential took the relaxation's first steps, and DFT finished it. No distortion of lower symmetry was looked for, except any that an order of spins or orbitals brings, so the crystal may be unstable against one.", "The values with spin–orbit coupling rest on a further run, with no atom moved and the spins started along c. All the others leave it out. With Pa to Cm we haven't tested the coupling's effect on the formation energy against measurement, and it can differ much between functionals and between programs.", "The hull is built from a list of measured and predicted phases of these elements, in the same method. Most of those were relaxed by a learned potential and then loosely by DFT, which in a few left the potential's cell as it was.", "In our tests the cohesive energies of 22 transition metals missed by 0.4 eV per atom on average, and a compound carries its elements' errors in proportion.", "In our tests the cohesive energies of Th to Cm missed by up to 1 eV per atom.", "A label such as Ba1 counts that element's sites, in the structure's order.", "The formation energy is relative to bcc Ba, fcc Cu, α-Np and orthorhombic S₈.", "Our list of phases has no other structure of this formula, so none was compared.", "A partly filled 5f shell has several states in r²SCAN, and a calculation can end in one that is up to 0.1 eV per atom above the lowest, with another gap and another ranking of the magnetic orders.", "The moments on neptunium are the spins alone, without the orbital moment, which opposes the spin and is usually as large or larger. The real moments on neptunium, and their order, may be quite different, or they may vanish.", "Neptunium has no stable isotope, so this crystal is radioactive.", "r²SCAN+rVV10 can choose the wrong magnetic order, or give one to a crystal that really has none."], "caution": "Some of these results are doubtful; see the notes after them.", "values": {"formation_energy_eV_per_atom": -1.791, "energy_above_hull_meV_per_atom": 56, "cohesive_energy_eV_per_atom": 5.0, "band_gap_eV": 0.37, "gap_is_direct": false, "least_direct_gap_eV": 0.62, "density_g_per_cm3": 5.36, "volume_Å3_per_atom": 25.31, "magnetic_order": "antiferromagnetic", "kind_of_order_is_decided_in_this_method": true, "net_moment_μB_per_formula_unit": 0.0, "formation_energy_with_spin_orbit_eV_per_atom": -1.793, "band_gap_with_spin_orbit_eV": 0.28, "dimensions_of_bonding": 3, "is_polar": true, "nearest_neighbours_Å": {"Cu–S": 2.25, "Np–S": 2.56, "Ba–S": 3.02}, "neighbours": {"Ba1": "8 S at 3.04 to 3.69 Å and 2 Cu at 3.70 Å [1 more S at 4.23 Å]", "Ba2": "8 S (7 at 3.02 to 3.30 and 1 at 3.72 Å) [1 more S at 4.28 Å]", "Cu": "4 S (1 at 2.25 and 3 at 2.34 Å) and 2 Np at 3.29 Å [CuS₄ tetrahedron, angles 104 to 121°]", "Np": "6 S at 2.56 to 2.73 Å and 2 Cu at 3.29 Å [NpS₆ octahedron, angles 82 to 98°]", "S1": "2 Cu at 2.34 Å, 1 Np at 2.56 Å and 2 Ba at 3.69 and 3.72 Å", "S2": "2 Np at 2.71 Å (98° apart) and 3 Ba (1 at 3.27 and 2 at 3.30 Å)", "S3": "1 Cu at 2.34 Å, 2 Np at 2.73 Å and 3 Ba (1 at 3.30 and 2 at 3.39 Å)", "S4": "1 Np at 2.57 Å and 4 Ba at 3.18 Å", "S5": "1 Cu at 2.25 Å and 4 Ba (2 at 3.02 and 2 at 3.04 Å)"}, "lowest_mixture_of_other_formulas": [{"formula": "Ba2Cu2NpS5", "space_group": "C2/m", "share_of_atoms": 0.556, "formation_energy_eV_per_atom": -1.735, "structure_is_by_analogy": true}, {"formula": "BaNpS3", "space_group": "Pnma", "share_of_atoms": 0.232, "formation_energy_eV_per_atom": -2.157, "structure_is_by_analogy": true}, {"formula": "BaS3", "space_group": "P-42_1m", "share_of_atoms": 0.111, "formation_energy_eV_per_atom": -1.321, "structure_is_from": "the Materials Project"}, {"formula": "Ba4NpS6", "space_group": "R-3c", "share_of_atoms": 0.102, "formation_energy_eV_per_atom": -2.325, "structure_is_by_analogy": true}], "energy_above_that_mixture_meV_per_atom": 56}, "structure": {"cell": {"a": 4.088, "b": 17.427, "c": 12.789}, "sites": [["Ba", "4a", 0, 0.1164, 0], ["Ba", "4a", 0, 0.1202, 0.364], ["Cu", "4a", 0, 0.4365, 0.2702], ["Np", "4a", 0, 0.1936, 0.6751], ["S", "4a", 0, 0.0469, 0.6832], ["S", "4a", 0, 0.3022, 0.0365], ["S", "4a", 0, 0.3065, 0.3164], ["S", "4a", 0, 0.341, 0.681], ["S", "4a", 0, 0.5001, 0.4235]], "relaxed_in": "r²SCAN+rVV10", "before_relaxation": {"source": "a calculated one from the Alexandria database", "space_group": "Cmc2_1", "cell": {"a": 4.107, "b": 17.933, "c": 12.848}, "sites": [["Ba", "4a", 0, 0.1157, 0], ["Ba", "4a", 0, 0.1183, 0.3702], ["Cu", "4a", 0, 0.4293, 0.2671], ["Np", "4a", 0, 0.1993, 0.6775], ["S", "4a", 0, 0.0582, 0.6772], ["S", "4a", 0, 0.2976, 0.0411], ["S", "4a", 0, 0.3026, 0.315], ["S", "4a", 0, 0.3433, 0.6839], ["S", "4a", 0, 0.497, 0.4176]]}}, "notes_on_the_results": {"notes": ["Through its 8 S, Ba1 shares faces with 3 Ba, edges with 3 Ba, 2 Cu and 3 Np, and corners with 4 Ba, 2 Cu and 3 Np. Through its 8 S, Ba2 shares faces with 3 Ba, edges with 3 Ba, 2 Cu and 3 Np, and corners with 4 Ba, 1 Cu and 3 Np. Through its 4 S, Cu shares edges with 4 Ba and 2 Np, and corners with 3 Ba and 2 Cu (Cu–S–Cu 121°). Through its 6 S, Np shares edges with 6 Ba, 2 Cu and 2 Np, and corners with 6 Ba.", "Its gap is called direct or indirect in the zone of the magnetic cell, which is twice as large as the crystal's primitive cell and folds its bands. r²SCAN puts the filled 5f levels of neptunium too high and the empty ones too low, so the real gap may be much wider than r²SCAN's.", "Spin–orbit coupling changes the gap by at most a third, and on average narrows the direct gaps by under a third of the least one, so the bands are taken not to be inverted by it. Its band edges weren't searched for again with spin–orbit coupling, so its gap with that may be too wide."]}, "run_times": {"relaxation_and_ground_state": ["The learned potential PET-OMat, first guess at the structure, which DFT may not use (18 atoms): 14 s on 4 vCPUs (AMD EPYC).", "r²SCAN+rVV10 single point, 3 runs (18 atoms, 24 k-points): from 79 s (light settings) to 8.3 min (spin-polarised) on 4 vCPUs (Intel Xeon), summing to 14 min.", "r²SCAN+rVV10 single point, 10 runs (spin-polarised): from 62 s (18 atoms, 48 k-points, light settings) to 9.2 min (36 atoms, 12 k-points, light settings) on 16 vCPUs (Intel Xeon), summing to 37 min.", "r²SCAN+rVV10 relaxation (18 atoms, 81 k-points, spin-polarised, 9 steps): 8.9 min on 16 vCPUs (Intel Xeon).", "r²SCAN+rVV10 single point with band energies, 4 runs (36 atoms, spin-polarised): from 2.9 min (12 k-points, bands at 15 k-points) to 9.9 min (60 k-points, bands at 77 k-points) on 16 vCPUs (Intel Xeon), summing to 26 min.", "r²SCAN+rVV10+SOC single point with band energies (36 atoms, 12 k-points, bands at 15 k-points): 39 min on 16 vCPUs (Intel Xeon).", "Together these used 31 vCPU-hours."]}}